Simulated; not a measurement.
{"material": "amorphous C₅₂Si₂₄N₁₄O₁₀ at 2.413 g/cm³", "nominal_atomic_percent": {"C": 52.0, "N": 14.0, "O": 10.0, "Si": 24.0}, "how_its_cells_were_made": "Learned potentials (NEPs) cooled 6 melts of about 100 atoms (starting temperature 4300 to 4900 K) at 9.7 to 170 K/ps, at the stated density. Of several coolings of each, the amorphous one of lowest energy was annealed by the learned potential PET-MAD. The amorphous ones were 6 from NEP89. VASP, in r²SCAN+rVV10 without spin, then relaxed each glass's atoms at 0 K. Springs hindered gas molecules from forming while it was hot, and O from bonding to C or H. The density is an input. So fast a quench leaves far more dangling bonds than a real film has, and the composition may really crystallise or unmix.", "cell": "Number 4 of 6. One cell's values scatter about the glass's.", "atoms_in_the_cell": {"C": 52, "N": 14, "O": 10, "Si": 24}, "structure": {"method": "A learned potential's quench, last relaxed in r²SCAN+rVV10 by our DFT code.", "cubic_cell_side_angstrom": 10.442, "positions_angstrom": {"C": [[0.92, 3.67, 2.65], [7.38, 4.83, 1.71], [0.44, 6.17, 3.88], [2.33, 9.61, 6.14], [4.08, 6.4, 8.36], [1.32, 7.17, 10.43], [8.34, 5.0, 9.94], [6.85, 5.32, 4.0], [4.87, 4.81, 4.86], [7.15, 5.51, 9.39], [3.17, 0.29, 6.36], [1.48, 3.99, 1.35], [8.43, 4.61, 0.81], [3.04, 8.38, 6.47], [2.77, 6.14, 7.52], [8.92, 3.63, 4.99], [3.64, 4.36, 2.38], [2.29, 7.13, 6.68], [2.19, 6.28, 9.89], [0.04, 6.1, 5.25], [4.35, 8.74, 6.78], [0.84, 7.18, 6.13], [6.64, 6.19, 6.95], [4.44, 10.24, 6.72], [2.86, 4.13, 1.21], [1.74, 3.44, 3.73], [5.61, 0.62, 6.98], [8.98, 5.47, 7.76], [0.43, 8.45, 5.43], [2.98, 3.35, 8.56], [2.61, 1.63, 6.16], [0.26, 4.58, 9.52], [7.75, 4.69, 3.06], [9.63, 8.36, 4.86], [9.67, 4.18, 1.26], [8.93, 4.04, 3.55], [9.44, 4.97, 9.08], [4.56, 5.58, 9.63], [9.16, 6.98, 5.18], [7.49, 5.76, 8.0], [3.76, 4.04, 4.95], [6.44, 2.83, 6.25], [0.31, 1.18, 0.83], [3.59, 6.78, 9.77], [4.98, 4.94, 2.32], [3.07, 3.93, 3.69], [0.38, 4.22, 0.44], [5.45, 5.16, 3.61], [1.05, 9.67, 5.66], [9.92, 3.8, 2.59], [5.95, 5.5, 10.23], [6.04, 5.16, 1.2]], "N": [[6.36, 8.4, 8.84], [1.31, 9.85, 9.27], [2.88, 0.61, 0.76], [1.39, 9.08, 1.66], [8.72, 10.44, 9.47], [9.11, 8.77, 7.77], [5.39, 2.14, 6.69], [6.78, 0.29, 7.38], [0.81, 3.78, 7.0], [0.58, 6.66, 2.83], [10.39, 0.97, 7.43], [8.68, 0.59, 5.23], [2.11, 2.15, 8.83], [3.85, 8.13, 10.3]], "O": [[7.65, 9.85, 2.98], [6.98, 1.86, 3.8], [5.3, 10.42, 10.19], [7.82, 1.31, 1.27], [5.34, 0.85, 2.12], [6.47, 8.45, 1.11], [1.88, 0.77, 3.42], [7.02, 8.5, 5.03], [4.8, 2.56, 0.1], [9.17, 8.1, 1.45]], "Si": [[1.75, 4.8, 8.41], [1.19, 2.15, 7.39], [10.18, 10.01, 8.5], [4.55, 1.06, 0.69], [1.53, 1.86, 4.62], [7.59, 9.56, 8.36], [9.92, 4.49, 6.21], [5.46, 8.8, 10.25], [3.85, 3.87, 10.08], [5.43, 7.46, 7.61], [1.65, 1.01, 10.01], [6.47, 4.76, 5.78], [7.68, 8.17, 2.14], [9.12, 0.87, 0.4], [1.51, 0.34, 1.91], [9.47, 7.22, 7.1], [10.33, 0.71, 5.71], [3.72, 3.0, 6.61], [2.17, 8.8, 0.06], [7.51, 7.02, 4.32], [7.86, 2.17, 5.18], [0.36, 7.73, 1.41], [8.23, 9.54, 4.62], [6.89, 0.92, 2.52]]}}, "density": {"method": "It's an input.", "g_per_cm3": 2.41}, "pressure": {"method": "The static pressure at that density, in r²SCAN+rVV10 by our DFT code.", "known_error": "It was within 1.5 GPa of VASP's in 19 films. It depends on the quench, and isn't a prediction of a deposited film's stress.", "gpa": -3.2}, "thermal_conductivity": {"method": "Calculated by the harmonic theory of Allen and Feldman, in r²SCAN+rVV10 without spin, by our plane-wave PAW DFT code. That relaxed the cell's atoms again at its volume, to 0.003 eV/Å, and found its force constants by perturbation theory, at 500 eV and the k-point (¼, ¼, ¼). They were interpolated to 4×4×4 wavevectors. The long-ranged forces of the Born charges are left out in this cell, where the filled and empty levels at that k-point, which may be a defect's, lie within 0.5 eV, and the levels there are smeared by 0.05 eV. A mode's diffusivity sums its couplings to the others by the heat flux, and we gave that sum's delta function a Gaussian's standard deviation of 2.1 meV, which is four spacings of the lower half of the modes. The modes have Bose–Einstein statistics, and the structure is frozen at every temperature. Anharmonicity, the long free paths of sound waves, any electrons' heat and a film's interfaces are left out.", "known_error": "It failed its check, and can read far too low. For 17 films of silicon nitride, silicon and carbon at room temperature, it gave a median 0.7 of the measured value, and 0.4 to 1.0 for eight in ten. It told them apart no better than one constant does. Hydrogenated silicon came out at a third of the measured value, and a bulk diamond-like carbon at under a tenth. Three carbon films read 0.8 to 1.5 at room temperature, and 0.4 to 0.9 at 100 K.", "cautions": ["Some of these results are doubtful; see the notes after them."], "at_300_k_w_per_m_k": 1.13, "along_x_y_and_z_at_300_k_w_per_m_k": [1.52, 0.839, 1.04], "by_temperature_w_per_m_k": {"100 K": 0.405, "150 K": 0.66, "200 K": 0.863, "250 K": 1.02, "300 K": 1.13, "400 K": 1.29, "500 K": 1.38, "600 K": 1.44}, "notes_on_the_results": {"cautions": ["In this cell, halving or doubling the Gaussian changes the value at 100 K by 11%."]}}, "run_times": ["r²SCAN+rVV10 relaxation, perturbation theory and Allen–Feldman sums in our DFT code (100 atoms): 480 s on 16 vCPUs (AMD EPYC)."]}